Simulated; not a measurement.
{"series": "Wet etching of Zr(OH)₃–OZr(OH)₃, with 1 further water molecule", "what_changes": "the etchant", "about": "These values are gathered from the members' own records, and the series may have further members that aren't given here. A pair of members is compared in the methods that have both. The methods disagree on it if two put it in opposite orders, each by more than any stated margin, and it's otherwise too close to tell if one is within that margin. Signs are counted likewise. A percentage is null where the mean size is within the margin. Agreement between methods doesn't show that they're right.", "quantities": [{"quantity": "the free-energy barrier at 25 °C, in kJ/mol, as the largest rise from the separate reactants, their complex or an intermediate", "methods_and_checks": ["Each cluster is a free molecule, whose name gives the bond that breaks after a dash, or as atoms 1 and 2 of its SMILES, and one step's rate isn't a film's etch rate. The functionals' values are def2-TZVPD single points by PySCF 2.15.1, in SMD water unless another continuum is named, on B3LYP-D4's structures, which a learned potential proposed, and with B3LYP-D4's vibrations. Any CCSD(T) is Psi4 1.11's DLPNO, with MP2's correction to the basis limit and ωB97M-V's solvation. The separate reactants are the cluster alone, and the etchant with its waters, each at 1 mol/L but for water, which is pure. Every method's barrier is along the path whose top is the lowest found by ωB97M-V, though it may start from a minimum beside that path, and every method's highest free energy is on that same path, which needn't be the lowest by the other methods. These calculations missed their check against measurements. ωB97M-V's barriers are 13 kJ/mol (17%) off on average for molecules in water, and order 49 of 53 clearly different pairs rightly, but its differences are about as far off as the measured ones are large. Against films' etch rates it's 27 kJ/mol (30%) off for Si, Ge and their compounds, and 44 (54%) too low for metals' oxides. It orders only 24 of 35 clear pairs of films rightly, and wrongly makes nitride faster than silica in dilute HF, and Ge slower than Si in H₂O₂.", "A metal starts with at most four neighbours here, fewer than it has in many solids, and so may react far more easily than its film. Its levels include its uptake of water, which is taken to be fast, so they aren't like for like with a nonmetal's. It can take up only the case's own few waters, which it shares with any second metal, so it may still have too few.", {"for": ["OH⁻", "H₃O⁺ (hydrolysis)", "F⁻", "HF₂⁻"], "about": "The continuum alone hydrates a small ion too weakly, so with few waters the separate reactants lie too high, by tens of kJ/mol where there are none, and the levels above them are too low. The barrier can still be much higher, with so little water to carry a proton or hydrate the group that leaves."}, {"for": ["OH⁻", "H₃O⁺ (hydrolysis)"], "about": "Water's own path also runs in such a bath, so a barrier above water's doesn't mean that this etchant slows the step."}], "members": [{"member": "water", "note": "Hydrolysis.", "ωB97M-V": 50.1, "PBE0-D3(BJ)": 45.9, "r²SCAN-D4": 49.2, "LC-ωPBE-D3(BJ)": 48.6, "ωB97M-V in C-PCM": 54.6}, {"member": "OH⁻", "note": "Hydrolysis.", "ωB97M-V": 56.5, "PBE0-D3(BJ)": 49.8, "r²SCAN-D4": 52.1, "LC-ωPBE-D3(BJ)": 55.5, "ωB97M-V in C-PCM": 72.4}, {"member": "H₃O⁺ (hydrolysis)", "note": "Hydrolysis. Its record lists a doubt.", "ωB97M-V": 54.7, "PBE0-D3(BJ)": 47.7, "r²SCAN-D4": 51.1, "LC-ωPBE-D3(BJ)": 50.7, "ωB97M-V in C-PCM": 74.9}, {"member": "HF", "note": "Binding first. Its record lists a doubt.", "ωB97M-V": 56.5, "PBE0-D3(BJ)": 49.4, "r²SCAN-D4": 55.2, "LC-ωPBE-D3(BJ)": 52.0, "ωB97M-V in C-PCM": 65.1}, {"member": "F⁻", "note": "Binding first.", "ωB97M-V": 61.3, "PBE0-D3(BJ)": 58.5, "r²SCAN-D4": 58.1, "LC-ωPBE-D3(BJ)": 61.6, "ωB97M-V in C-PCM": 74.8}, {"member": "HF₂⁻", "note": "Binding first.", "ωB97M-V": 59.7, "PBE0-D3(BJ)": 53.4, "r²SCAN-D4": 51.8, "LC-ωPBE-D3(BJ)": 56.1, "ωB97M-V in C-PCM": 69.7}, {"member": "H₃PO₄", "note": "Binding first.", "ωB97M-V": 58.6, "PBE0-D3(BJ)": 49.6, "r²SCAN-D4": 53.3, "LC-ωPBE-D3(BJ)": 52.4, "ωB97M-V in C-PCM": 91.5}], "agreement": {"margin": 4.0, "all methods": {"on_each_member's_sign": {"agree": 7, "disagree": 0}, "on_each_pair's_order": {"agree": 1, "disagree": 3, "too_close_to_tell": 17}}, "PBE0-D3(BJ) against ωB97M-V": {"on_each_member's_sign": {"agree": 7, "disagree": 0}, "on_each_pair's_order": {"agree": 6, "disagree": 0, "too_close_to_tell": 15}, "mean_difference": -6.16, "mean_absolute_difference_as_percent_of_the_mean_size": 10.8, "mean_absolute_difference_in_changes_between_members_as_percent_of_their_mean_size": 54.9}, "r²SCAN-D4 against ωB97M-V": {"on_each_member's_sign": {"agree": 7, "disagree": 0}, "on_each_pair's_order": {"agree": 5, "disagree": 0, "too_close_to_tell": 16}, "mean_difference": -3.8, "mean_absolute_difference_as_percent_of_the_mean_size": 6.7, "mean_absolute_difference_in_changes_between_members_as_percent_of_their_mean_size": 66.1}, "LC-ωPBE-D3(BJ) against ωB97M-V": {"on_each_member's_sign": {"agree": 7, "disagree": 0}, "on_each_pair's_order": {"agree": 7, "disagree": 0, "too_close_to_tell": 14}, "mean_difference": -2.93, "mean_absolute_difference_as_percent_of_the_mean_size": 5.3, "mean_absolute_difference_in_changes_between_members_as_percent_of_their_mean_size": 63.5}, "ωB97M-V in C-PCM against ωB97M-V": {"on_each_member's_sign": {"agree": 7, "disagree": 0}, "on_each_pair's_order": {"agree": 7, "disagree": 1, "too_close_to_tell": 13}, "mean_difference": 15.1, "mean_absolute_difference_as_percent_of_the_mean_size": 26.6, "mean_absolute_difference_in_changes_between_members_as_percent_of_their_mean_size": 250.1}}}, {"quantity": "the path's highest free energy above the separate reactants at 25 °C, in kJ/mol", "methods_and_checks": ["Each cluster is a free molecule, whose name gives the bond that breaks after a dash, or as atoms 1 and 2 of its SMILES, and one step's rate isn't a film's etch rate. The functionals' values are def2-TZVPD single points by PySCF 2.15.1, in SMD water unless another continuum is named, on B3LYP-D4's structures, which a learned potential proposed, and with B3LYP-D4's vibrations. Any CCSD(T) is Psi4 1.11's DLPNO, with MP2's correction to the basis limit and ωB97M-V's solvation. The separate reactants are the cluster alone, and the etchant with its waters, each at 1 mol/L but for water, which is pure. Every method's barrier is along the path whose top is the lowest found by ωB97M-V, though it may start from a minimum beside that path, and every method's highest free energy is on that same path, which needn't be the lowest by the other methods. These calculations missed their check against measurements. ωB97M-V's barriers are 13 kJ/mol (17%) off on average for molecules in water, and order 49 of 53 clearly different pairs rightly, but its differences are about as far off as the measured ones are large. Against films' etch rates it's 27 kJ/mol (30%) off for Si, Ge and their compounds, and 44 (54%) too low for metals' oxides. It orders only 24 of 35 clear pairs of films rightly, and wrongly makes nitride faster than silica in dilute HF, and Ge slower than Si in H₂O₂.", "A metal starts with at most four neighbours here, fewer than it has in many solids, and so may react far more easily than its film. Its levels include its uptake of water, which is taken to be fast, so they aren't like for like with a nonmetal's. It can take up only the case's own few waters, which it shares with any second metal, so it may still have too few.", {"for": ["OH⁻", "H₃O⁺ (hydrolysis)", "F⁻", "HF₂⁻"], "about": "The continuum alone hydrates a small ion too weakly, so with few waters the separate reactants lie too high, by tens of kJ/mol where there are none, and the levels above them are too low. The barrier can still be much higher, with so little water to carry a proton or hydrate the group that leaves."}, {"for": ["OH⁻", "H₃O⁺ (hydrolysis)"], "about": "Water's own path also runs in such a bath, so a barrier above water's doesn't mean that this etchant slows the step."}], "members": [{"member": "water", "ωB97M-V": 19.3, "PBE0-D3(BJ)": 25.0, "r²SCAN-D4": 15.8, "LC-ωPBE-D3(BJ)": 21.9, "ωB97M-V in C-PCM": 4.7}, {"member": "OH⁻", "ωB97M-V": -38.8, "PBE0-D3(BJ)": -30.0, "r²SCAN-D4": -41.3, "LC-ωPBE-D3(BJ)": -32.7, "ωB97M-V in C-PCM": -77.5}, {"member": "H₃O⁺ (hydrolysis)", "ωB97M-V": -24.2, "PBE0-D3(BJ)": -15.4, "r²SCAN-D4": -17.9, "LC-ωPBE-D3(BJ)": -22.4, "ωB97M-V in C-PCM": -24.7}, {"member": "HF", "ωB97M-V": -11.1, "PBE0-D3(BJ)": -5.4, "r²SCAN-D4": -16.1, "LC-ωPBE-D3(BJ)": -8.4, "ωB97M-V in C-PCM": -20.7}, {"member": "F⁻", "ωB97M-V": -20.5, "PBE0-D3(BJ)": -13.7, "r²SCAN-D4": -27.2, "LC-ωPBE-D3(BJ)": -13.8, "ωB97M-V in C-PCM": -44.1}, {"member": "HF₂⁻", "ωB97M-V": 11.5, "PBE0-D3(BJ)": 12.7, "r²SCAN-D4": 0.2, "LC-ωPBE-D3(BJ)": 13.2, "ωB97M-V in C-PCM": -4.7}, {"member": "H₃PO₄", "ωB97M-V": -39.8, "PBE0-D3(BJ)": -44.8, "r²SCAN-D4": -47.0, "LC-ωPBE-D3(BJ)": -44.8, "ωB97M-V in C-PCM": -23.7}], "agreement": {"margin": 4.0, "all methods": {"on_each_member's_sign": {"agree": 6, "disagree": 1}, "on_each_pair's_order": {"agree": 15, "disagree": 3, "too_close_to_tell": 3}}, "PBE0-D3(BJ) against ωB97M-V": {"on_each_member's_sign": {"agree": 7, "disagree": 0}, "on_each_pair's_order": {"agree": 19, "disagree": 0, "too_close_to_tell": 2}, "mean_difference": 4.57, "mean_absolute_difference_as_percent_of_the_mean_size": 25.4, "mean_absolute_difference_in_changes_between_members_as_percent_of_their_mean_size": 19.8}, "r²SCAN-D4 against ωB97M-V": {"on_each_member's_sign": {"agree": 6, "disagree": 0, "too_close_to_tell": 1}, "on_each_pair's_order": {"agree": 18, "disagree": 0, "too_close_to_tell": 3}, "mean_difference": -4.27, "mean_absolute_difference_as_percent_of_the_mean_size": 25.7, "mean_absolute_difference_in_changes_between_members_as_percent_of_their_mean_size": 22.5}, "LC-ωPBE-D3(BJ) against ωB97M-V": {"on_each_member's_sign": {"agree": 7, "disagree": 0}, "on_each_pair's_order": {"agree": 19, "disagree": 0, "too_close_to_tell": 2}, "mean_difference": 2.37, "mean_absolute_difference_as_percent_of_the_mean_size": 16.1, "mean_absolute_difference_in_changes_between_members_as_percent_of_their_mean_size": 15.4}, "ωB97M-V in C-PCM against ωB97M-V": {"on_each_member's_sign": {"agree": 6, "disagree": 1}, "on_each_pair's_order": {"agree": 15, "disagree": 1, "too_close_to_tell": 5}, "mean_difference": -12.4, "mean_absolute_difference_as_percent_of_the_mean_size": 72.2, "mean_absolute_difference_in_changes_between_members_as_percent_of_their_mean_size": 74.6}}}, {"quantity": "the free energy of the whole reaction with the neutral reagent, between separate molecules with no explicit water at 25 °C, in kJ/mol", "methods_and_checks": ["Each cluster is a free molecule, whose name gives the bond that breaks after a dash, or as atoms 1 and 2 of its SMILES, and one step's rate isn't a film's etch rate. The functionals' values are def2-TZVPD single points by PySCF 2.15.1, in SMD water unless another continuum is named, on B3LYP-D4's structures, which a learned potential proposed, and with B3LYP-D4's vibrations. Any CCSD(T) is Psi4 1.11's DLPNO, with MP2's correction to the basis limit and ωB97M-V's solvation. The separate reactants are the cluster alone, and the etchant with its waters, each at 1 mol/L but for water, which is pure.", "Against eight measured equilibria, ωB97M-V's net reactions are 28 kJ/mol (109%) too favourable for the four in which HF replaces a borate's OH, and 6 (47%) off on average for the rest.", {"for": ["HF"], "about": "Against the NBS tables (Wagman et al., J. Phys. Chem. Ref. Data 11, Suppl. 2, 1982), ωB97M-V in SMD hydrates a lone HF 14 kJ/mol (43%) too weakly, and a water 4 kJ/mol (16%) too strongly, which by itself makes the side with HF too high."}], "members": [{"member": "water", "ωB97M-V": 3.5, "PBE0-D3(BJ)": 7.0, "r²SCAN-D4": 6.9, "LC-ωPBE-D3(BJ)": 4.0, "CCSD(T)": 14.0, "ωB97M-V in C-PCM": -0.5}, {"member": "HF", "ωB97M-V": -51.7, "PBE0-D3(BJ)": -47.3, "r²SCAN-D4": -50.2, "LC-ωPBE-D3(BJ)": -54.2, "CCSD(T)": -39.8, "ωB97M-V in C-PCM": -50.4}, {"member": "H₃PO₄", "ωB97M-V": -19.7, "PBE0-D3(BJ)": -18.8, "r²SCAN-D4": -15.9, "LC-ωPBE-D3(BJ)": -23.1, "CCSD(T)": -13.1, "ωB97M-V in C-PCM": -10.2}], "agreement": {"margin": 4.0, "all methods": {"on_each_member's_sign": {"agree": 2, "disagree": 0, "too_close_to_tell": 1}, "on_each_pair's_order": {"agree": 3, "disagree": 0}}, "PBE0-D3(BJ) against ωB97M-V": {"on_each_member's_sign": {"agree": 2, "disagree": 0, "too_close_to_tell": 1}, "on_each_pair's_order": {"agree": 3, "disagree": 0}, "mean_difference": 2.93, "mean_absolute_difference_as_percent_of_the_mean_size": 11.7, "mean_absolute_difference_in_changes_between_members_as_percent_of_their_mean_size": 6.3}, "r²SCAN-D4 against ωB97M-V": {"on_each_member's_sign": {"agree": 2, "disagree": 0, "too_close_to_tell": 1}, "on_each_pair's_order": {"agree": 3, "disagree": 0}, "mean_difference": 2.9, "mean_absolute_difference_as_percent_of_the_mean_size": 11.6, "mean_absolute_difference_in_changes_between_members_as_percent_of_their_mean_size": 4.2}, "LC-ωPBE-D3(BJ) against ωB97M-V": {"on_each_member's_sign": {"agree": 2, "disagree": 0, "too_close_to_tell": 1}, "on_each_pair's_order": {"agree": 3, "disagree": 0}, "mean_difference": -1.8, "mean_absolute_difference_as_percent_of_the_mean_size": 8.5, "mean_absolute_difference_in_changes_between_members_as_percent_of_their_mean_size": 7.1}, "CCSD(T) against ωB97M-V": {"on_each_member's_sign": {"agree": 2, "disagree": 0, "too_close_to_tell": 1}, "on_each_pair's_order": {"agree": 3, "disagree": 0}, "mean_difference": 9.67, "mean_absolute_difference_as_percent_of_the_mean_size": 38.7, "mean_absolute_difference_in_changes_between_members_as_percent_of_their_mean_size": 9.6}, "ωB97M-V in C-PCM against ωB97M-V": {"on_each_member's_sign": {"agree": 2, "disagree": 0, "too_close_to_tell": 1}, "on_each_pair's_order": {"agree": 3, "disagree": 0}, "mean_difference": 2.27, "mean_absolute_difference_as_percent_of_the_mean_size": 19.8, "mean_absolute_difference_in_changes_between_members_as_percent_of_their_mean_size": 24.5}}}]}